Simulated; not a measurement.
{"formula": "SrIn4Ga", "space_group": "Cmcm", "property": "plasma frequency and Fermi velocity", "method": {"name": "r²SCAN", "program": "The DFT code and BoltzTraP2 26.3.1", "known_error": "In our tests on 28 metals, its plasma frequencies missed the measured ones by 13% in the median and were mostly too high, most of all in the magnets Fe and FeSn, at 1.7 and 2.6 times the measured."}, "notes": ["BoltzTraP2 interpolated the bands from 2090 irreducible k-points. The sums over the Fermi surface are at 300 K, without spin–orbit coupling. The plasma frequency is Drude's, unscreened. All electrons are taken to have one mean free path λ, which isn't calculated. Correlations that make electrons heavier are left out."], "structure": {"cell": {"a": 4.454, "b": 18.118, "c": 7.952}, "sites": [["Sr", "4c", 0, 0.3803, 0.25], ["In", "4a", 0, 0, 0], ["In", "4c", 0, 0.5688, 0.25], ["In", "8f", 0, 0.1758, 0.0528], ["Ga", "4c", 0, 0.7336, 0.25]], "relaxed_in": "r²SCAN", "starting_structure": "a calculated one from the Alexandria database"}, "values": {"plasma_frequency_eV": 4.64, "rms_fermi_velocity_1e5_m_per_s": 7.29, "resistivity_times_mean_free_path_1e-16_ohm_m2": 17.9, "lowest_plasma_frequency_eV": 4.0, "highest_plasma_frequency_eV": 5.3, "resistivity_times_mean_free_path_along_best_axis_1e-16_ohm_m2": 13.8, "resistivity_times_mean_free_path_along_worst_axis_1e-16_ohm_m2": 23.9}, "ground_state": {"method": "r²SCAN", "program": "dft", "energy_above_hull_meV_per_atom": 78, "magnetic_order": "none"}, "notes_on_the_results": {"notes": ["The plasma frequency is 5.30 eV along c, 4.55 along a and 4.00 along b, with a root mean square of 4.64. On their own k-mesh, these sums have 0.42 states per eV and atom at the Fermi level.", "The resistivity times λ is 13.8 × 10⁻¹⁶ Ω m² along c, 18.8 along a and 23.9 along b, with a harmonic mean of 17.9."]}, "run_times": {"this_property": ["r²SCAN single point with band energies, 9 runs (12 atoms, 160 k-points): from 12 s (bands at 51 k-points) to 50 s (bands at 2,090 k-points) on 16 vCPUs (AMD EPYC), summing to 4.6 min.", "BoltzTraP2, band interpolation and Boltzmann transport, 5 runs (12 atoms, 7 bands): from 3 s (51 irreducible k-points) to 26 s (2,090 irreducible k-points) on 4 vCPUs (Intel Xeon), summing to 51 s.", "Together these used 77 vCPU-minutes."]}}